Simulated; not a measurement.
{"formula": "ScTiS", "space_group": "P4/nmm", "property": "optical response and colour of a metal", "method": {"name": "r²SCAN", "program": "dft", "known_error": "In our tests on 21 metals, its reflectance near 633 nm missed the measured one by 4 percentage points in the median, but by 19 to 28 in copper, TiN and AuAl₂, and in an earlier test by 38 in VN."}, "notes": ["The spectrum is that of independent particles, without local fields or spin–orbit coupling. The free electrons' damping isn't calculated, but taken as 0.1 eV. The transitions between bands are smeared by 0.1 eV, and their lifetimes, which would smooth peaks and dips, are left out.", "A reflectance is a flat surface's at normal incidence, and the colour is that of its mirror reflection in daylight. They and ε are means over polarisations. The film is free-standing and has that mean ε, and the sunlight is AM1.5G. The sphere is far smaller than the wavelength, and a value for a range is a mean over photon energy. The dip is the lowest clear local minimum from 390 to 750 nm, and its place is only rough.", "These are the figures of the magnetic order that is given, and can change much with that order. The plasma energy and colour can be far off if the moments are false.", "The lowest plasmon is taken as the first energy at which ε₁ rises through zero with an ε₂ under 2, or under 5 if that zero is sharp. The strongest peak of energy loss can lie far higher. Over 8 eV ε₁ often grazes zero, so the plasmon can be many eV wide, and another zero could have counted. Its energy hasn't been tested against measurement.", "The remaining notes are on the crystal's structure and ground state.", "r²SCAN can give a metal moments that are too large, or that the real one lacks, and can choose the wrong order."], "values": {"unscreened_plasma_energy_of_free_electrons_eV": 1.54, "polarisation_of_plasmon_and_onset": "none, as they are those of the mean ε", "lowest_plasmon_eV": 18.58, "interband_onset_eV": null, "reflectance_percent": {"450 nm": 40, "550 nm": 39, "633 nm": 39, "650 nm": 40}, "permittivity_at_633_nm": {"ε1": 4.8, "ε2": 12}, "dip_in_reflectance": {"wavelength_nm": 570, "reflectance_percent": 39}, "interband_ε2": {"0.5 eV": 18, "0.75 eV": 34, "1 eV": 26, "1.25 eV": 22, "1.5 eV": 17, "2 eV": 11, "3 eV": 13, "5 eV": 6.4}, "colour_CIELAB": {"L*": 69, "a*": 0, "b*": -1, "C*": 1}, "sunlight_absorbed_by_an_opaque_piece_percent": 54, "daylight_through_a_10_nm_film_percent": 36, "width_of_hyperbolic_range_eV": null, "absorption_of_a_small_sphere_in_water_um2_per_um3": {"400 to 700 nm": 15, "700 to 1350 nm": 6.7}, "mean_interband_ε2_from_800_to_2500_nm": 25}, "structure": {"origin_choice": 2, "cell": {"a": 3.61, "c": 8.364}, "sites": [["Sc", "2c", 0.25, 0.25, 0.1922], ["Ti", "2c", 0.25, 0.25, 0.5641], ["S", "2c", 0.25, 0.25, 0.8622]], "relaxed_in": "r²SCAN", "starting_structure": "a calculated one from the Alexandria database"}, "ground_state": {"method": "r²SCAN", "program": "dft", "energy_above_hull_meV_per_atom": 57, "magnetic_order": "antiferromagnetic"}, "notes_on_the_results": {"notes": ["The free electrons' plasma energy is 1.54 eV (1.5 across c and 1.6 along c). The mean ε₁ first rises through zero at 0.24 eV, but with an ε₂ of 33 that is too damped to count as a plasmon. The lowest zero that is sharp, or has little loss, is the plasmon at 18.58 eV.", "Up to 8 eV, the mean ε₂ of the transitions between bands has a local peak of 34 at 0.8 eV. It is already over 1 at 0.3 eV, the lowest energy that is looked at, so no onset is given. A clear window, in which it stays under 1 just above the plasmon, is looked for only where the plasmon lies under 5 eV.", "At 633 nm, depending on the polarisation, the reflectance runs from 38 to 42%, a contrast of 4 points.", "The absorption of a small sphere of it in water has no strong, clear peak between 0.5 and 5 eV, but rises to 59 μm² per μm³ by 5 eV. The sphere's plasmon needs ε₁ near −3.5 and a small ε₂.", "From 3.10 eV to 3.61 eV, ε₁ is negative for one polarisation and positive for another, and that is the widest of several such stretches. But to count as hyperbolic it has to be larger in size than ε₂ in both, and no such range is 0.05 eV wide. Within that stretch it comes nearest at 3.32 eV, where ε is −1.4 + 12i across c and 3.5 + 10i along c.", "The order of its spins splits polarisations that the structure makes alike, so its contrast between polarisations and any hyperbolic range may owe something to that order, and aren't given as values."]}, "run_times": {"this_property": ["r²SCAN single point with independent-particle optics (12 atoms, 392 k-points, 196-point k-mesh for the optics, 163 bands, k·p interpolation between the k-points, spin-polarised): 90 s on 16 vCPUs (Intel Xeon)."]}}